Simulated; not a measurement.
{"formula": "Ba2Sr2Ca3", "space_group": "P-1", "property": "Bader charges", "method": {"name": "r²SCAN, with Bader's analysis of the density", "program": "our DFT code", "known_error": "In our tests on over 100 crystals, our DFT code's and VASP's mean charges of an element differed by 0.01 e in the median, and by about 0.3 e at most, in perchlorates, where our DFT code's match a calculation with all the electrons."}, "notes": ["Sites are numbered by element in the order of the structure's list, and are given only where an element's atoms differ by 0.05 e or more.", "A Bader charge is not an oxidation state: in a salt it's usually smaller, and in an alloy it also counts how the atoms share the space.", "Our own script averages the atoms' charges, and gives any maximum of the density on a bond between two like atoms of a non-metal or metalloid to those atoms.", "Electrons between the atoms, as in an electride, count as an atom's unless the density has a maximum there."], "caution": "The crystal's structure or ground state is in some doubt; see the notes after the results.", "values": {"mean_charges_e": {"Ba": 0.33, "Sr": 0.33, "Ca": -0.45}, "charges_of_unlike_sites_e": {"Ca1": -0.38, "Ca2": -0.48}, "mean_basin_volumes_Å3": {"Ba": 50.4, "Sr": 46.8, "Ca": 57.8}}, "structure": {"cell": {"a": 4.097, "b": 10.113, "c": 10.346, "alpha": 118.64, "beta": 93.48, "gamma": 98.58}, "sites": [["Ba", "2i", 0.2837, 0.7197, 0.1406], ["Sr", "2i", 0.1191, 0.8405, 0.5691], ["Ca", "1a", 0, 0, 0], ["Ca", "2i", 0.4737, 0.5787, 0.7173]], "relaxed_in": "r²SCAN", "starting_structure": "a calculated one from the Alexandria database"}, "ground_state": {"method": "r²SCAN", "program": "our DFT code", "energy_above_hull_meV_per_atom": 30, "magnetic_order": "antiferromagnetic"}, "notes_on_the_results": {"notes": ["The remaining notes are on the crystal's structure and ground state.", "Only some starts reach its moments, and DFT often gives such a metal moments that the real one lacks, so this one's may not be real."]}, "run_times": {"this_property": ["Our DFT code, r²SCAN single point with Bader charges, 2 runs (14 atoms, 144 k-points, spin-polarised): 3.2 to 12 min each on 16 vCPUs (AMD EPYC)."]}}